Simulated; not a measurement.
{"formula": "K3SbS3", "space_group": "P2_13", "property": "orbital make-up of the electronic states", "method": {"name": "r²SCAN+rVV10, with Löwdin's projections of the states", "program": "our DFT code", "known_error": "In our tests on 61 crystals, our DFT code and VASP agreed within 0.05 eV on a centre and 1 point on a share nine times in ten, but another choice of orbitals often changes a share by 10 to 60% of itself, and typically moves a centre by 0.1 eV, or by 0.3 for an early metal's d and 0.7 for a metal's p."}, "notes": ["Our DFT code projects the states on free atoms' orbitals, made orthogonal by Löwdin's method, and our own script averages over energy, so counts and shares are approximate.", "A shell's centre is the mean energy of the middle 80% of its filled states, over all its element's atoms, and its marks are the means around their 10% and 90% points. Its count includes its share of the bonds, so a formally empty shell has one too.", "Energies are from the valence-band top, and states are counted down to −17 eV. A shell may have gaps between its marks, so its centre is a mean and needn't be a level. Weight in a distant band can pull a mark far out, and the centre too.", "The shares of the highest filled and the lowest empty state are means over any states that are degenerate with them. Those within 0.3 eV can differ, since a flatter band nearby can outweigh that state.", "The rest of the states lies in shells that aren't named, such as most elements' outer s, or in no orbital, as between the atoms. Most metals' empty p shells aren't projected on, so their neighbours' counts and shares take in part of that weight.", "These states are calculated without spin–orbit coupling, which would split Sb 5p.", "The remaining notes are on the crystal's structure and ground state.", "The gap in r²SCAN+rVV10 is typically 20 to 30% too narrow, by our tests."], "structure": {"cell": {"a": 9.386}, "sites": [["K", "4a", 0.0611, 0.0611, 0.0611], ["K", "4a", 0.5669, 0.5669, 0.5669], ["K", "4a", 0.8226, 0.8226, 0.8226], ["Sb", "4a", 0.2805, 0.2805, 0.2805], ["S", "12b", 0.0321, 0.2537, 0.3511]], "relaxed_in": "r²SCAN+rVV10", "starting_structure": "a calculated one from the Materials Project"}, "values": {"filled_shells": {"K 3p": {"electrons_per_atom": 6.0, "centre_eV": -12.94, "lower_mark_eV": -13.4, "upper_mark_eV": -12.5}, "Sb 5s": {"electrons_per_atom": 1.7, "centre_eV": -8.14, "lower_mark_eV": -12.8, "upper_mark_eV": -2.1}, "Sb 5p": {"electrons_per_atom": 2.7, "centre_eV": null, "lower_mark_eV": null, "upper_mark_eV": -0.8}, "S 3p": {"electrons_per_atom": 5.0, "centre_eV": -1.28, "lower_mark_eV": -3.5, "upper_mark_eV": -0.3}}, "shares_within_0.3_eV_of_the_valence_band_top_percent": {"S 3p": 73, "Sb 5p": 13, "Sb 5s": 9, "the rest": 5}, "shares_within_0.3_eV_of_the_conduction_band_bottom_percent": {"Sb 5p": 39, "S 3p": 27, "Sb 5s": 5, "the rest": 29}, "shares_of_the_highest_filled_state_percent": {"S 3p": 72, "Sb 5p": 16, "Sb 5s": 8, "the rest": 4}, "shares_of_the_lowest_empty_state_percent": {"Sb 5p": 38, "S 3p": 23, "Sb 5s": 3, "the rest": 35}}, "ground_state": {"method": "r²SCAN+rVV10", "program": "our DFT code", "energy_above_hull_meV_per_atom": 0, "magnetic_order": "none"}, "notes_on_the_results": {"notes": ["Part of Sb 5p lies far down, among the s bands, which pull its lower mark down to −11.1 eV, and can pull its centre too, which comes out at −3.44 eV, so neither is given as a value.", "The highest energy at which K 3p holds most of the states is −12.42 eV, with no empty range between that and the next filled states."]}, "run_times": {"this_property": ["Our DFT code, r²SCAN+rVV10 single point with density of states (28 atoms, 3×3×3 k-mesh, 6×6×6 k-mesh for the density of states): 65 s on 16 vCPUs (AMD EPYC)."]}}